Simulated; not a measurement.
{"formula": "Cu5Au6Zn", "space_group": "P2/m", "property": "electric field gradients and quadrupole couplings", "method": {"name": "r²SCAN", "program": "dft", "known_error": "These runs use's own PAW data, which differ from the ground state's."}, "notes": ["The gradients are for atoms at rest. Vzz is the tensor's principal value of largest size. A coupling is the size of eQVzz/h, for the isotope's tabulated quadrupole moment Q (Stone, IAEA, INDC(NDS)-0833, 2021). A site's number counts its element's sites in the structure's order.", "Spin–orbit coupling is left out, which can move the gradients at and beside Au. In our tests it moved some heavy elements' by next to nothing, and Bi's in Bi₂Se₃ by over half."], "caution": "Some of these results are doubtful; see the notes after them.", "structure": {"cell": {"a": 4.552, "b": 5.783, "c": 6.766, "beta": 98}, "sites": [["Cu", "1a", 0, 0, 0], ["Cu", "2m", 0.3354, 0, 0.6664], ["Cu", "2n", 0.3364, 0.5, 0.664], ["Au", "2j", 0.5, 0.2488, 0], ["Au", "4o", 0.1648, 0.249, 0.3339], ["Zn", "1b", 0, 0.5, 0]], "relaxed_in": "r²SCAN", "starting_structure": "a calculated one from the Alexandria database"}, "values": {"sites": {"Cu1": {"Vzz_1e21_V_per_m2": 1.11, "asymmetry": 0.87, "isotope": "63Cu", "quadrupole_coupling_size_MHz": 5.9, "highest_NQR_line_MHz": 3.3}, "Cu2": {"Vzz_1e21_V_per_m2": -0.6, "asymmetry": 0.03, "isotope": "63Cu", "quadrupole_coupling_size_MHz": 3.17, "highest_NQR_line_MHz": 1.58}, "Cu3": {"Vzz_1e21_V_per_m2": -0.71, "asymmetry": 0.79, "isotope": "63Cu", "quadrupole_coupling_size_MHz": 3.8, "highest_NQR_line_MHz": 2.09}, "Au1": {"Vzz_1e21_V_per_m2": 7.06, "asymmetry": 0.12, "Vzz_axis": "at 42° to its shortest bond (to Cu)", "isotope": "197Au", "quadrupole_coupling_size_MHz": 93.4, "highest_NQR_line_MHz": 46.8}, "Au2": {"Vzz_1e21_V_per_m2": 6.82, "asymmetry": 0.33, "Vzz_axis": "at 52° to its shortest bond (to Cu)", "isotope": "197Au", "quadrupole_coupling_size_MHz": 90.2, "highest_NQR_line_MHz": 45.9}, "Zn": {"Vzz_1e21_V_per_m2": -0.66, "asymmetry": 0.28, "isotope": "67Zn", "quadrupole_coupling_size_MHz": 1.96, "highest_NQR_line_MHz": 0.578}}}, "ground_state": {"method": "r²SCAN", "program": "dft", "energy_above_hull_meV_per_atom": 0, "magnetic_order": "none"}, "notes_on_the_results": {"notes": ["At Au1, a coarser mesh of k-points changes the gradient by 5%.", "By Löwdin's projections in the DFT code, Au1's d orbitals hold 9.77 electrons, and dxy + dx²−y² − (dxz + dyz)/2 − dz² is −0.01, with z along the axis of Vzz; Au2's d orbitals hold 9.76 electrons, and dxy + dx²−y² − (dxz + dyz)/2 − dz² is −0.01, with z along the axis of Vzz. These counts move charge from anions to cations, so they compare only between sites with like neighbours, and to about 0.03 electron. A positive imbalance makes Vzz more positive, but uneven p orbitals, which aren't counted, often outweigh it.", "The gradient at Au1 and Au2 is less sure than the known error says. Those of linear gold(I) were 11 to 38% too small, and those of square-planar gold(III) up to 1.9 mm/s off, most of all where the measured one is near zero.", "At Cu1, Cu2, Cu3 and Zn, a coarser mesh of k-points may change the gradient by up to a quarter, or by 0.04 × 10²¹ V/m² where it is small.", "Where the asymmetry is near 1, Vzz's sign and axis say little."]}, "run_times": {"this_property": ["r²SCAN single point with electric field gradients (12 atoms, 1,078 k-points): 61 s on 16 vCPUs (Intel Xeon).", "r²SCAN single point with electric field gradients on a coarser k-mesh as a check (12 atoms, 528 k-points): 57 s on 4 vCPUs (Intel Xeon).", "r²SCAN single point (12 atoms, 528 k-points): 38 s on 16 vCPUs (AMD EPYC).", "Together these used 30 vCPU-minutes."]}}